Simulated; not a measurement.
{"formula": "Ba2InSbP", "space_group": "P2_1/m", "property": "relaxed structure and formation energy", "method": {"name": "r²SCAN+rVV10", "program": "dft"}, "notes": ["DFT took every step of the relaxation. No distortion of lower symmetry was looked for, except any that an order of spins or orbitals brings, so the crystal may be unstable against one.", "The values with spin–orbit coupling rest on a further run, with no atom moved. All the others leave it out.", "The hull is built from a list of measured and predicted phases of these elements, in the same method. Most of those were relaxed by a learned potential and then loosely by DFT, which in a few left the potential's cell as it was.", "The states at the Fermi level are averaged over about 0.1 eV.", "A label such as Ba1 counts that element's sites, in the structure's order.", "The formation energy is relative to bcc Ba, fcc In, rhombohedral Sb and black P (measured enthalpies usually start from red P or else from white P, which lies higher).", "Our list of phases has no other structure of this formula, so none was compared."], "caution": "Some of these results are doubtful; see the notes after them.", "structure": {"cell": {"a": 7.923, "b": 4.623, "c": 10.409, "beta": 107.66}, "sites": [["Ba", "2e", 0.2008, 0.25, 0.393], ["Ba", "2e", 0.2273, 0.25, 0.9773], ["In", "2e", 0.5081, 0.25, 0.7709], ["Sb", "2e", 0.7056, 0.25, 0.3165], ["P", "2e", 0.8341, 0.25, 0.8181]], "relaxed_in": "r²SCAN+rVV10", "before_relaxation": {"source": "a calculated one from the Alexandria database", "space_group": "P2_1/m", "cell": {"a": 7.968, "b": 4.775, "c": 10.321, "beta": 107.47}, "sites": [["Ba", "2e", 0.1964, 0.25, 0.3907], ["Ba", "2e", 0.2317, 0.25, 0.979], ["In", "2e", 0.5083, 0.25, 0.7496], ["Sb", "2e", 0.7, 0.25, 0.3055], ["P", "2e", 0.8357, 0.25, 0.8229]]}}, "values": {"formation_energy_eV_per_atom": -0.986, "energy_above_hull_meV_per_atom": 100, "cohesive_energy_eV_per_atom": 3.67, "band_gap_eV": 0.0, "states_at_fermi_level_per_eV_per_atom": 0.51, "unenhanced_sommerfeld_coefficient_mJ_per_K2_per_mol_of_atoms": 1.21, "density_g_per_cm3": 4.96, "volume_Å3_per_atom": 36.32, "magnetic_order": "none", "formation_energy_with_spin_orbit_eV_per_atom": -0.989, "band_gap_with_spin_orbit_eV": 0.0, "states_at_fermi_level_with_spin_orbit_per_eV_per_atom": 0.52, "dimensions_of_bonding": 3, "is_polar": false, "nearest_neighbours_Å": {"In–P": 2.48, "In–Sb": 2.85, "Ba–P": 3.05}, "neighbours": {"Ba1": "2 P at 3.14 Å (95° apart) and 3 Sb (2 at 3.70 and 1 at 3.76 Å) [1 more Sb at 4.31 Å]", "Ba2": "3 P (1 at 3.05 and 2 at 3.28 Å), 3 In (1 at 3.53 and 2 at 3.64 Å) and 2 Sb at 3.99 Å [1 more Sb at 4.33 Å]", "In": "1 P at 2.48 Å and 2 Sb at 2.85 Å", "Sb": "2 In at 2.85 Å (109° apart) and 5 Ba (2 at 3.70, 1 at 3.76 and 2 at 3.99 Å) [2 more Ba at 4.31 to 4.33 Å]", "P": "1 In at 2.48 Å and 5 Ba (1 at 3.05, 2 at 3.14 and 2 at 3.28 Å) [PInBa₅ octahedron, angles 77 to 104°]"}, "lowest_mixture_of_other_formulas": [{"formula": "BaInP", "space_group": "Pnma", "share_of_atoms": 0.333, "formation_energy_eV_per_atom": -0.967, "structure_is_from": "Alexandria"}, {"formula": "Ba11InSb9", "space_group": "Iba2", "share_of_atoms": 0.233, "formation_energy_eV_per_atom": -1.273, "structure_is_by_analogy": true}, {"formula": "Ba3InSb3", "space_group": "Pnma", "share_of_atoms": 0.233, "formation_energy_eV_per_atom": -1.121, "structure_is_by_analogy": true}, {"formula": "Ba3In2P4", "space_group": "C2/c", "share_of_atoms": 0.2, "formation_energy_eV_per_atom": -1.027, "structure_is_from": "the Materials Project"}], "energy_above_that_mixture_meV_per_atom": 100, "lower_form_from_a_second_start": {"space_group": "P2_1/m", "cell": {"a": 8.176, "b": 4.583, "c": 10.125, "beta": 110.37}, "sites": [["Ba", "2e", 0.1534, 0.25, 0.3853], ["Ba", "2e", 0.2427, 0.25, 0.9827], ["In", "2e", 0.5165, 0.25, 0.6823], ["Sb", "2e", 0.6874, 0.25, 0.2808], ["P", "2e", 0.8356, 0.25, 0.8272]]}}, "notes_on_the_results": {"notes": ["Through its 2 P, Ba1 shares an edge with 1 Ba, and corners with 6 Ba (Ba–P–Ba 95 to 167°). Through its 3 P, Ba2 shares edges with 3 Ba, and corners with 6 Ba (Ba–P–Ba 90 to 167°). That count leaves out In and Sb.", "Started from a learned potential's guess instead, DFT relaxes the crystal into another form, with space group P2_1/m and 35.57 Å³ per atom, which is 21 meV per atom lower, and which the energy above the hull doesn't count.", "Neighbours in that form: Ba1 has 2 P at 3.17 Å, 3 In (1 at 3.41 and 2 at 3.78 Å) and 3 Sb (1 at 3.58 and 2 at 3.91 Å). Ba2 has 3 P (1 at 3.15 and 2 at 3.20 Å) and 3 Sb (2 at 3.71 and 1 at 3.83 Å). In has 1 P at 2.51 Å and 2 Sb at 2.93 Å. Sb has 2 In at 2.93 Å (103° apart) and 6 Ba at 3.58 to 3.91 Å. P has 1 In at 2.51 Å and 5 Ba (1 at 3.15, 2 at 3.17 and 2 at 3.20 Å) [PInBa₅ octahedron, angles 83 to 96°].", "The other values and the later notes are of the crystal, and not of that form.", "No moments survive from a start with parallel spins."], "on_the_method": {"known_error": "On compounds with a large volume per atom in our tests, it missed measured formation enthalpies by 0.06 eV per atom and volumes by 1.7% on average. Its competing phases and elements may have used any of our builds. Put on one zero, their energies agreed within 0.13 meV per atom in nine of ten, but about one magnetic run in fifty ended in another state."}}, "run_times": {"relaxation_and_ground_state": ["The learned potential PET-MAD, first guess at the structure, which DFT may not use (10 atoms): 8 s on 4 vCPUs (AMD EPYC).", "r²SCAN+rVV10 single point, 4 runs (10 atoms): from 14 s (96 k-points, light settings) to 31 s (32 k-points, spin-polarised) on 4 vCPUs (AMD EPYC), summing to 81 s.", "r²SCAN+rVV10 single point, 2 runs (10 atoms, 96 k-points, spin-polarised, light settings): 9 to 10 s each on 16 vCPUs (AMD EPYC).", "r²SCAN+rVV10 relaxation, 6 runs (10 atoms): from 16 s (48 k-points, 7 steps) to 52 s (120 k-points, spin-polarised, 8 steps) on 16 vCPUs (AMD EPYC), summing to 2.8 min.", "r²SCAN+rVV10 single point with band energies (10 atoms, 120 k-points, bands at 208 k-points): 23 s on 16 vCPUs (AMD EPYC).", "r²SCAN+rVV10 single point with density of states (10 atoms, 48 k-points, 384-point k-mesh for the density of states): 14 s on 16 vCPUs (AMD EPYC).", "r²SCAN+rVV10+SOC single point with density of states (10 atoms, 48 k-points, 384-point k-mesh for the density of states): 38 s on 16 vCPUs (AMD EPYC).", "Together these used 76 vCPU-minutes."]}}